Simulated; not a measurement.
{"formula": "Fe7Ti5O18", "space_group": "P1", "property": "Bader charges", "method": {"name": "r²SCAN+U (U = 2.5 eV on Fe and 1.4 eV on Ti), with Bader's analysis of the density", "program": "our DFT code", "known_error": "In our tests on over 100 crystals, our DFT code's and VASP's mean charges of an element differed by 0.01 e in the median, and by about 0.3 e at most, in perchlorates, where our DFT code's match a calculation with all the electrons."}, "notes": ["Sites are numbered by element in the order of the structure's list, and are given only where an element's atoms differ by 0.05 e or more.", "A Bader charge is not an oxidation state: in a salt it's usually smaller, and in an alloy it also counts how the atoms share the space.", "Our own script averages the atoms' charges, and gives any maximum of the density on a bond between two like atoms of a non-metal or metalloid to those atoms.", "The remaining notes are on the crystal's structure and ground state.", "In our tests on oxides, the gap in r²SCAN with a U missed measured ones by 0.5 eV on average, and was about as often too wide as too narrow.", "r²SCAN+U can choose the wrong magnetic order, or give one to a crystal that really has none."], "structure": {"cell": {"a": 5.544, "b": 7.494, "c": 8.835, "alpha": 112.75, "beta": 105.99, "gamma": 96.18}, "sites": [["Fe", "1a", 0, 0, 0], ["Fe", "1a", -0.0015, 0.5089, 0.0079], ["Fe", "1a", 0.2341, 0.8812, 0.3364], ["Fe", "1a", 0.3256, 0.833, 0.6626], ["Fe", "1a", 0.5762, 0.2083, 0.0042], ["Fe", "1a", 0.6563, 0.1744, 0.3355], ["Fe", "1a", 0.9024, 0.5516, 0.6688], ["Ti", "1a", 0.2337, 0.3718, 0.3346], ["Ti", "1a", 0.3235, 0.3404, 0.673], ["Ti", "1a", 0.5821, 0.7189, 0.0042], ["Ti", "1a", 0.6517, 0.6736, 0.3346], ["Ti", "1a", 0.9083, 0.0499, 0.6703], ["O", "1a", -0.0145, 0.3146, 0.1146], ["O", "1a", 0.0065, 0.3274, 0.7558], ["O", "1a", 0.0247, 0.3436, 0.46], ["O", "1a", 0.2208, 0.0431, 0.8725], ["O", "1a", 0.2103, 0.0631, 0.5786], ["O", "1a", 0.2525, 0.0857, 0.2309], ["O", "1a", 0.3331, 0.6388, 0.7851], ["O", "1a", 0.3482, 0.6535, 0.428], ["O", "1a", 0.3783, 0.6852, 0.1357], ["O", "1a", 0.5487, 0.3905, 0.232], ["O", "1a", 0.5215, 0.374, 0.5417], ["O", "1a", 0.5628, 0.3994, 0.8952], ["O", "1a", 0.6548, 0.9749, 0.4516], ["O", "1a", 0.6765, 0.9967, 0.0911], ["O", "1a", 0.7055, 0.0195, 0.8024], ["O", "1a", 0.8684, 0.7141, 0.2156], ["O", "1a", 0.8852, 0.7145, 0.9168], ["O", "1a", 0.8978, 0.7432, 0.559]], "relaxed_in": "r²SCAN+U (U = 2.5 eV on Fe and 1.4 eV on Ti)", "starting_structure": "a calculated one from the Materials Project"}, "values": {"mean_charges_e": {"Fe": 1.62, "Ti": 2.35, "O": -1.28}, "charges_of_unlike_sites_e": {"Fe1": 1.88, "Fe2": 1.51, "Fe3": 1.51, "Fe4": 1.5, "Fe5": 1.93, "Fe6": 1.53, "Fe7": 1.51}, "mean_basin_volumes_Å3": {"Fe": 8.9, "Ti": 6.9, "O": 12.1}}, "ground_state": {"method": "r²SCAN+U", "program": "our DFT code", "energy_above_hull_meV_per_atom": 11, "magnetic_order": "ferrimagnetic"}, "run_times": {"this_property": ["Our DFT code, r²SCAN+U single point with Bader charges (30 atoms, 140 k-points, spin-polarised): 4.3 min on 16 vCPUs (AMD EPYC)."]}}